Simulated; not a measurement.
{"formula": "Sr2MgIr", "space_group": "R3m", "property": "Bader charges", "method": {"name": "r²SCAN+rVV10, with Bader's analysis of the density", "program": "our DFT code", "known_error": "In our tests on over 100 crystals, our DFT code's and VASP's mean charges of an element differed by 0.01 e in the median, and by about 0.3 e at most, in perchlorates, where our DFT code's match a calculation with all the electrons."}, "notes": ["A Bader charge is not an oxidation state: in a salt it's usually smaller, and in an alloy it also counts how the atoms share the space.", "Our own script averages the atoms' charges, and gives any maximum of the density on a bond between two like atoms of a non-metal or metalloid to those atoms.", "Electrons between the atoms, as in an electride, count as an atom's unless the density has a maximum there.", "The values leave out spin–orbit coupling."], "structure": {"cell": {"a": 4.485, "c": 23.562}, "sites": [["Sr", "3a", 0, 0, 0], ["Sr", "3a", 0, 0, 0.1693], ["Mg", "3a", 0, 0, 0.4179], ["Ir", "3a", 0, 0, 0.7516]], "relaxed_in": "r²SCAN+rVV10", "starting_structure": "a calculated one from the Alexandria database"}, "values": {"mean_charges_e": {"Sr": 1.04, "Mg": 1.21, "Ir": -3.28}, "mean_basin_volumes_Å3": {"Sr": 34.0, "Mg": 11.8, "Ir": 57.0}}, "ground_state": {"method": "r²SCAN+rVV10", "program": "our DFT code", "energy_above_hull_meV_per_atom": 73, "magnetic_order": "none"}, "run_times": {"this_property": ["Our DFT code, r²SCAN+rVV10 single point with Bader charges (4 atoms, 1,728 k-points): 36 s on 4 vCPUs (AMD EPYC)."]}}